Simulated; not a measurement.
{"material": "amorphous Si₀.₉Nb₀.₁O₂.₀₅ on GaN", "family": "amorphous insulators on GaN and silicon carbide", "design": {"channel": "GaN", "host": "Si", "guest": "Nb", "share": 0.1, "nitrogen": 0}, "what": "one cell of amorphous Si₀.₉Nb₀.₁O₂.₀₅", "formula": "Nb4O76Si33", "method": "Quenched from the melt with the learned potential PET-MAD, which also gave the vibrations, and relaxed with its cell in r²SCAN (our DFT code). The gap with vibrations is from one snapshot, so its difference from the gap at rest is noisy. A gap is at Γ. It passes over one filled level for every 20 anions, and up to as many empty ones that are spread over fewer than ten atoms. The optical permittivity is from r²SCAN in VASP.", "check_against_measurements": {"summary": "Barriers for holes were compared with 18 photoemission values from three groups, mostly of simple oxides on GaN. A change of insulator within one group's values was 0.63 eV off, against 1.03 eV for predicting no change, but among the metal oxides alone it was hardly better than predicting no change. Barriers for electrons failed the same check (1.6 eV off, no better than no change), and oxynitrides, the interface's own dipole and the other properties are unchecked.", "properties": {"barrier for holes": {"bar": "missed, with an error in a change of 0.63 eV, where 0.5 was allowed and predicting no change gives 1.03", "least_change_taken_as_resolved": "0.65 eV"}}, "failed": {"barrier for electrons": "an error in a change of 1.63 eV, against a bar of 0.50 and 1.60 for predicting no change"}}, "known_limit": "Against 12 measured cases on GaN and SiC, ten of this method's conduction edges were within about 0.8 eV, as often high as low. MgO's was about 3 eV too low, and that of an oxide of Al and Ti 1.5 eV too high. So a change in the barrier for electrons between insulators was no better than predicting none.", "caveats": ["By our own rule, a cell is partly crystallised if its cations' strongest Bragg peak is over half a perfect crystal's. Glassy ones have 0.15 to 0.4 of it, and some lie between.", "The hybrid's gaps of these glasses can miss those of real films by about 2 eV either way. Silica's is 9.9 eV against a measured 8.9 (Afanas'ev and Stesmans, 2000), and MgO's barriers on GaN are 2.3 eV for holes and 0.1 for electrons, against a measured 1.2 and 2.8 (Supardan and colleagues, 2019)."], "quench_ps": 13.8, "partly_crystallised": false, "density_g_cm3": 2.558, "optical_permittivity_zz": 2.381, "gap_ev": {"r2scan": 4.883, "hse06": 6.076, "dielectric_dependent_pbe0": 8.587, "dielectric_dependent_pbe0_with_vibrations": 8.761}, "cations": {"Nb": {"anions_around": 4.75, "median_bond_angstrom": 1.916}, "Si": {"anions_around": 4.0, "median_bond_angstrom": 1.62}}, "largest_force_left_ev_angstrom": 0.023, "structure_from_learned_potential": {"lattice_angstrom": [[11.829, 0.0, 0.0], [0.0, 11.829, 0.0], [0.0, 0.0, 11.829]], "sites_fractional": [["Si", 0.2727, 0.2839, 0.7215], ["O", 0.417, 0.9716, 0.638], ["O", 0.2141, 0.7712, 0.1771], ["O", 0.964, 0.4975, 0.3625], ["O", 0.6927, 0.7407, 0.0035], ["Si", 0.3002, 0.0383, 0.6588], ["Nb", 0.175, 0.6136, 0.191], ["O", 0.6848, 0.6914, 0.5579], ["O", 0.2855, 0.3805, 0.6262], ["O", 0.0268, 0.9259, 0.4804], ["O", 0.9993, 0.4308, 0.9621], ["Si", 0.8768, 0.4009, 0.4054], ["Si", 0.0693, 0.1512, 0.8057], ["O", 0.4214, 0.6237, 0.9061], ["O", 0.117, 0.2451, 0.2258], ["O", 0.8962, 0.1206, 0.5062], ["Si", 0.7705, 0.6991, 0.6625], ["O", 0.0234, 0.0712, 0.7024], ["O", 0.5188, 0.0471, 0.8218], ["Si", 0.2869, 0.4497, 0.5079], ["O", 0.581, 0.5704, 0.4108], ["O", 0.8919, 0.7948, 0.9038], ["Si", 0.7563, 0.7848, 0.8911], ["Si", 0.4507, 0.8663, 0.3497], ["O", 0.5269, 0.5997, 0.0925], ["O", 0.1351, 0.6307, 0.3489], ["O", 0.0394, 0.6027, 0.1138], ["O", 0.546, 0.3998, 0.2771], ["O", 0.9654, 0.0897, 0.277], ["O", 0.7178, 0.6964, 0.7907], ["O", 0.0462, 0.5556, 0.5618], ["Si", 0.9415, 0.494, 0.6277], ["Si", 0.502, 0.9374, 0.74], ["O", 0.1695, 0.4286, 0.4396], ["O", 0.0132, 0.0191, 0.0758], ["O", 0.0678, 0.7996, 0.7482], ["Si", 0.4406, 0.3303, 0.3333], ["Si", 0.024, 0.2066, 0.3177], ["O", 0.7791, 0.9407, 0.4513], ["Si", 0.5691, 0.1079, 0.3667], ["O", 0.1824, 0.4528, 0.2088], ["O", 0.7661, 0.0464, 0.6556], ["O", 0.2617, 0.7471, 0.8293], ["Si", 0.3491, 0.3107, 0.9674], ["Nb", 0.6861, 0.5871, 0.0657], ["O", 0.6103, 0.8985, 0.6675], ["O", 0.2499, 0.7782, 0.6109], ["Nb", 0.9049, 0.8606, 0.393], ["Si", 0.3062, 0.8596, 0.1256], ["Si", 0.0229, 0.7736, 0.8762], ["Si", 0.7741, 0.0629, 0.5185], ["O", 0.8229, 0.8282, 0.6587], ["Si", 0.0787, 0.5328, 0.4288], ["O", 0.613, 0.2461, 0.885], ["O", 0.8001, 0.0459, 0.1267], ["Si", 0.5361, 0.1374, 0.9228], ["Si", 0.5758, 0.6898, 0.4775], ["Si", 0.7374, 0.9252, 0.709], ["O", 0.7254, 0.2501, 0.0753], ["Si", 0.1222, 0.9829, 0.0035], ["O", 0.9185, 0.29, 0.3384], ["O", 0.4838, 0.2119, 0.3835], ["O", 0.8899, 0.7195, 0.4197], ["O", 0.4691, 0.7016, 0.5637], ["O", 0.9747, 0.2289, 0.8645], ["O", 0.5602, 0.7849, 0.3777], ["O", 0.0909, 0.1829, 0.4353], ["O", 0.236, 0.9539, 0.7489], ["O", 0.0376, 0.6398, 0.9019], ["O", 0.9705, 0.4263, 0.7431], ["O", 0.338, 0.1649, 0.6982], ["O", 0.4965, 0.9923, 0.3815], ["O", 0.4646, 0.8304, 0.8159], ["O", 0.2402, 0.2989, 0.05], ["O", 0.6549, 0.4468, 0.9964], ["Si", 0.9777, 0.5615, 0.9974], ["O", 0.4033, 0.8808, 0.2209], ["O", 0.2126, 0.0485, 0.556], ["Si", 0.3376, 0.7173, 0.5263], ["O", 0.5996, 0.0751, 0.0278], ["O", 0.8048, 0.354, 0.8788], ["O", 0.1434, 0.2432, 0.7354], ["O", 0.0964, 0.8571, 0.9561], ["O", 0.9144, 0.8851, 0.2325], ["O", 0.3929, 0.4049, 0.4364], ["O", 0.4184, 0.1922, 0.9679], ["O", 0.3039, 0.5883, 0.0943], ["O", 0.3126, 0.3382, 0.8391], ["O", 0.7038, 0.5589, 0.2202], ["O", 0.8564, 0.5955, 0.6582], ["O", 0.1312, 0.0784, 0.9044], ["Si", 0.642, 0.4874, 0.3223], ["Si", 0.7002, 0.322, 0.9593], ["O", 0.8443, 0.577, 0.0192], ["O", 0.2354, 0.9715, 0.082], ["O", 0.7291, 0.9138, 0.8463], ["O", 0.665, 0.1236, 0.4649], ["Si", 0.9392, 0.3606, 0.8596], ["O", 0.7452, 0.4189, 0.3783], ["Si", 0.203, 0.821, 0.7311], ["Si", 0.6883, 0.1238, 0.1205], ["Si", 0.2201, 0.3245, 0.1836], ["Nb", 0.0508, 0.0701, 0.5422], ["O", 0.3412, 0.3025, 0.244], ["O", 0.346, 0.8034, 0.4174], ["O", 0.2952, 0.5868, 0.5168], ["O", 0.8883, 0.3992, 0.5427], ["Si", 0.9222, 0.0105, 0.1746], ["O", 0.6295, 0.1207, 0.2439], ["O", 0.4224, 0.4192, 0.008], ["Si", 0.3818, 0.7541, 0.8927], ["Si", 0.4168, 0.5548, 0.0254], ["O", 0.3715, 0.8115, 0.0158]]}, "structure_after_r2scan": {"lattice_angstrom": [[12.107, -0.224, 0.001], [-0.224, 11.513, 0.064], [0.001, 0.064, 11.715]], "sites_fractional": [["Si", 0.275, 0.2922, 0.7277], ["O", 0.4165, 0.9802, 0.6322], ["O", 0.2183, 0.7742, 0.1779], ["O", 0.9589, 0.4986, 0.3569], ["O", 0.7145, 0.7524, 0.0153], ["Si", 0.299, 0.0384, 0.6539], ["Nb", 0.1859, 0.6107, 0.1943], ["O", 0.6721, 0.693, 0.5714], ["O", 0.2821, 0.3877, 0.6268], ["O", 0.018, 0.9154, 0.479], ["O", 0.9923, 0.4221, 0.9609], ["Si", 0.8718, 0.3958, 0.3984], ["Si", 0.0698, 0.1552, 0.8089], ["O", 0.4183, 0.6258, 0.9139], ["O", 0.1131, 0.2387, 0.2148], ["O", 0.9049, 0.119, 0.5065], ["Si", 0.765, 0.6994, 0.668], ["O", 0.0371, 0.0751, 0.6986], ["O", 0.5137, 0.052, 0.8223], ["Si", 0.2767, 0.4459, 0.5012], ["O", 0.5863, 0.5564, 0.426], ["O", 0.8993, 0.8121, 0.8969], ["Si", 0.7665, 0.7942, 0.8945], ["Si", 0.457, 0.8656, 0.347], ["O", 0.5414, 0.6103, 0.0912], ["O", 0.1329, 0.6314, 0.3475], ["O", 0.0612, 0.5906, 0.1051], ["O", 0.5382, 0.4021, 0.2756], ["O", 0.9596, 0.081, 0.2747], ["O", 0.7242, 0.6953, 0.802], ["O", 0.0352, 0.5629, 0.5577], ["Si", 0.9318, 0.496, 0.6235], ["Si", 0.4976, 0.9433, 0.7359], ["O", 0.1544, 0.4243, 0.4457], ["O", 0.0102, 0.0046, 0.0768], ["O", 0.0713, 0.7983, 0.7438], ["Si", 0.4351, 0.3227, 0.3296], ["Si", 0.0224, 0.2019, 0.3115], ["O", 0.7734, 0.9439, 0.4511], ["Si", 0.5804, 0.1128, 0.3673], ["O", 0.1977, 0.4463, 0.2168], ["O", 0.7666, 0.0573, 0.6554], ["O", 0.2579, 0.7374, 0.8305], ["Si", 0.3573, 0.3127, 0.9708], ["Nb", 0.6971, 0.5947, 0.0745], ["O", 0.6069, 0.9077, 0.6689], ["O", 0.2522, 0.773, 0.6105], ["Nb", 0.8908, 0.8564, 0.3941], ["Si", 0.3083, 0.8682, 0.1252], ["Si", 0.0234, 0.7754, 0.8726], ["Si", 0.7793, 0.0698, 0.5169], ["O", 0.8146, 0.8345, 0.6596], ["Si", 0.0711, 0.5323, 0.4274], ["O", 0.6075, 0.2544, 0.8875], ["O", 0.7996, 0.0432, 0.1192], ["Si", 0.5335, 0.1398, 0.9269], ["Si", 0.5712, 0.6824, 0.4832], ["Si", 0.7327, 0.933, 0.7096], ["O", 0.732, 0.253, 0.071], ["Si", 0.1218, 0.9809, 0.0077], ["O", 0.9209, 0.2854, 0.3345], ["O", 0.4897, 0.2099, 0.3844], ["O", 0.8639, 0.7127, 0.424], ["O", 0.4638, 0.6954, 0.5651], ["O", 0.9639, 0.2204, 0.8561], ["O", 0.5552, 0.7731, 0.3751], ["O", 0.0944, 0.178, 0.4261], ["O", 0.2413, 0.9514, 0.7501], ["O", 0.0229, 0.6373, 0.896], ["O", 0.9659, 0.4259, 0.7374], ["O", 0.3278, 0.1697, 0.6951], ["O", 0.5141, 0.9891, 0.3835], ["O", 0.4565, 0.8297, 0.8073], ["O", 0.2433, 0.3001, 0.0441], ["O", 0.6632, 0.4548, 0.9975], ["Si", 0.9789, 0.5551, 0.0004], ["O", 0.4077, 0.8876, 0.2186], ["O", 0.2125, 0.0407, 0.5498], ["Si", 0.3379, 0.717, 0.5241], ["O", 0.5992, 0.0746, 0.0287], ["O", 0.8014, 0.3549, 0.8698], ["O", 0.148, 0.2609, 0.7597], ["O", 0.1038, 0.8515, 0.9561], ["O", 0.8963, 0.8731, 0.2308], ["O", 0.3744, 0.3941, 0.4271], ["O", 0.4193, 0.1899, 0.976], ["O", 0.3255, 0.5953, 0.1164], ["O", 0.3347, 0.3454, 0.8387], ["O", 0.7026, 0.5672, 0.2317], ["O", 0.8478, 0.5956, 0.6562], ["O", 0.1278, 0.0807, 0.9085], ["Si", 0.6407, 0.4818, 0.3266], ["Si", 0.7014, 0.3283, 0.9569], ["O", 0.8543, 0.5762, 0.0402], ["O", 0.2336, 0.9793, 0.0863], ["O", 0.7302, 0.9217, 0.8481], ["O", 0.677, 0.1372, 0.4625], ["Si", 0.9331, 0.3558, 0.8538], ["O", 0.7422, 0.4036, 0.3677], ["Si", 0.2048, 0.8151, 0.7308], ["Si", 0.6927, 0.1234, 0.1173], ["Si", 0.2236, 0.3156, 0.1804], ["Nb", 0.0544, 0.0631, 0.5368], ["O", 0.3406, 0.2812, 0.2392], ["O", 0.3505, 0.809, 0.4174], ["O", 0.292, 0.586, 0.5005], ["O", 0.8787, 0.3981, 0.5374], ["Si", 0.9151, 0.001, 0.1706], ["O", 0.6391, 0.1255, 0.2432], ["O", 0.4301, 0.4209, 0.0219], ["Si", 0.3763, 0.7554, 0.8924], ["Si", 0.4274, 0.5604, 0.0369], ["O", 0.3674, 0.825, 0.0105]]}, "run_times": ["r²SCAN and HSE06 on the channel's crystal in our DFT code (4 atoms): 11 s on 16 vCPUs (Intel Xeon).", "melt, quench and vibrations of the glass with PET-MAD, 6 runs (113 atoms): 2,603 to 3,051 s each on 4 vCPUs (AMD EPYC).", "r²SCAN relaxation of the glass in our DFT code, 6 runs (113 atoms): 96 to 999 s each on 16 vCPUs (AMD EPYC, Intel Xeon).", "levels of the glass in our DFT code, once with HSE06 and twice with dielectric-dependent PBE0, 6 runs (113 atoms): 192 to 512 s each on 16 vCPUs (AMD EPYC, Intel Xeon).", "melt and quench of the insulator on the channel with PET-MAD, 10 runs (296 atoms): 634 to 1,875 s each on 16 vCPUs (AMD EPYC, Intel Xeon).", "r²SCAN relaxation of the stack in our DFT code, 10 runs (386 atoms): 375 to 1,312 s each on 16 vCPUs (AMD EPYC, Intel Xeon)."]}